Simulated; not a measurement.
{"formula": "Ti3RuCu2", "space_group": "P4/mmm", "property": "magnetic ground state among collinear orders", "method": {"name": "r²SCAN", "program": "dft", "known_error": "On metals with no moment on V to Ni or in an f shell in our tests, it told rightly whether a magnet has a net moment or is an antiferromagnet in 4 of 7, gave moments to 7 of 18 that have no magnetic order, and made weak magnets' moments several times too large. Its competing phases and elements may have used any of our builds. Put on one zero, their energies agreed within 0.13 meV per atom in nine of ten, but about one magnetic run in fifty ended in another state."}, "notes": ["The moments are spins alone, and a site's is that within a sphere whose radius is about 0.4 of its atom's shortest bond.", "A label such as Ti1 counts that element's sites, in the structure's order.", "r²SCAN can give a metal moments that are too large, or that the real one lacks, and can choose the wrong order."], "caution": "Some of these results are doubtful; see the notes after them.", "values": {"magnetic_order": "ferromagnetic", "kind_of_order_is_decided_in_this_method": false, "net_moment_μB_per_formula_unit": 1.27, "magnetisation_T": 0.17, "site_moments_μB": {"Ti1": 0.77, "Ti2": 0.06, "Cu": 0.06}, "spin_polarisation_at_fermi_level_percent": -10, "list_of_orders": [{"order": "parallel spins", "energy_meV_per_magnetic_atom": 0}, {"order": "spins opposed in none of the Ti1–Ti1 pairs at 3.07 Å, none at 4.35 Å and all at 9.14 Å", "energy_meV_per_magnetic_atom": 5.0}, {"order": "spins opposed in 1/4 of the Ti1–Ti1 pairs at 3.07 Å, half at 4.35 Å and none at 9.14 Å", "energy_meV_per_magnetic_atom": 36}, {"order": "spins opposed in half of the Ti1–Ti1 pairs at 3.07 Å, half at 4.35 Å and none at 9.14 Å", "energy_meV_per_magnetic_atom": 72}, {"order": "spins opposed in all of the Ti1–Ti1 pairs at 3.07 Å, none at 4.35 Å and all at 9.14 Å (0.5 μB on Ti)", "energy_meV_per_magnetic_atom": 142}]}, "structure": {"cell": {"a": 3.072, "c": 9.137}, "sites": [["Ti", "1a", 0, 0, 0], ["Ti", "2g", 0, 0, 0.3334], ["Ru", "1d", 0.5, 0.5, 0.5], ["Cu", "2h", 0.5, 0.5, 0.1753]], "relaxed_in": "r²SCAN", "starting_structure": "a calculated one from the Alexandria database"}, "ground_state": {"method": "r²SCAN", "program": "dft", "energy_above_hull_meV_per_atom": 56}, "notes_on_the_results": {"notes": ["By their coarse meshes of k-points, the list's energies can be several meV off.", "The polarisation is averaged over about 0.1 eV, and is negative since it favours the minority spin.", "The magnetic order is undecided, since the lowest states are too close to rank with confidence. One of them has opposed spins and no net moment, and the values are for another.", "This is the lowest state found from nine collinear starts. The list's distances and energies, per magnetic atom, are from rougher runs with fewer k-points, on the structure relaxed from parallel spins. With the full k-points, and relaxed only where that promised a gain, the best other state lies 3.6 meV per magnetic atom higher. The list leaves out further states, from +77 up. The atoms that count as magnetic here are 1/3 of the Ti."]}}